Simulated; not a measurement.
{"formula": "Y2RhIr", "space_group": "P4/mmm", "property": "optical response and colour of a metal", "method": {"name": "r²SCAN", "program": "dft", "known_error": "In our tests on 21 metals, its reflectance near 633 nm missed the measured one by 4 percentage points in the median, but by 19 to 28 in copper, TiN and AuAl₂, and in an earlier test by 38 in VN."}, "notes": ["The spectrum is that of independent particles, without local fields or spin–orbit coupling. The free electrons' damping isn't calculated, but taken as 0.1 eV. The transitions between bands are smeared by 0.1 eV, and their lifetimes, which would smooth peaks and dips, are left out.", "A reflectance is a flat surface's at normal incidence, and the colour is that of its mirror reflection in daylight. They and ε are means over polarisations. The film is free-standing and has that mean ε, and the sunlight is AM1.5G. The sphere is far smaller than the wavelength, and a value for a range is a mean over photon energy. The dip is the lowest clear local minimum from 390 to 750 nm, and its place is only rough.", "The lowest plasmon is taken as the first energy at which ε₁ rises through zero with an ε₂ under 2, or under 5 if that zero is sharp. The strongest peak of energy loss can lie far higher. Over 8 eV ε₁ often grazes zero, so the plasmon can be many eV wide, and another zero could have counted. Its energy hasn't been tested against measurement."], "structure": {"cell": {"a": 4.845, "c": 3.395}, "sites": [["Y", "2e", 0, 0.5, 0.5], ["Rh", "1a", 0, 0, 0], ["Ir", "1c", 0.5, 0.5, 0]], "relaxed_in": "r²SCAN", "starting_structure": "a calculated one from the Open Quantum Materials Database"}, "values": {"unscreened_plasma_energy_of_free_electrons_eV": 4.79, "least_unscreened_plasma_energy_over_polarisations_eV": 4.54, "polarisation_of_plasmon_and_onset": "none, as they are those of the mean ε", "lowest_plasmon_eV": 11.06, "interband_onset_eV": null, "reflectance_percent": {"450 nm": 32, "550 nm": 49, "633 nm": 60, "650 nm": 62}, "permittivity_at_633_nm": {"ε1": -6.6, "ε2": 9.5}, "dip_in_reflectance": {"wavelength_nm": 480, "reflectance_percent": 31}, "interband_ε2": {"0.5 eV": 85, "0.75 eV": 56, "1 eV": 33, "1.25 eV": 22, "1.5 eV": 15, "2 eV": 9.0, "3 eV": 8.5, "5 eV": 11}, "plasmonic_quality_−ε1/ε2_at_633_nm": 0.69, "colour_CIELAB": {"L*": 75, "a*": 7, "b*": 19, "C*": 21}, "sunlight_absorbed_by_an_opaque_piece_percent": 38, "daylight_through_a_10_nm_film_percent": 47, "width_of_hyperbolic_range_eV": 0.0, "absorption_of_a_small_sphere_in_water_um2_per_um3": {"400 to 700 nm": 25, "700 to 1350 nm": 5.2}, "mean_interband_ε2_from_800_to_2500_nm": 38}, "ground_state": {"method": "r²SCAN", "program": "dft", "energy_above_hull_meV_per_atom": 12, "magnetic_order": "none"}, "notes_on_the_results": {"notes": ["The free electrons' plasma energy is 4.79 eV (4.9 across c and 4.5 along c). The mean ε₁ first rises through zero at 2.45 eV, but with an ε₂ of 6.1 that is too damped to count as a plasmon. The lowest zero that is sharp, or has little loss, is the plasmon at 11.06 eV.", "Up to 8 eV, the mean ε₂ of the transitions between bands has a local peak of 14 at 4.7 eV. It is already over 1 at 0.3 eV, the lowest energy that is looked at, so no onset is given. A clear window, in which it stays under 1 just above the plasmon, is looked for only where the plasmon lies under 5 eV.", "At 633 nm, depending on the polarisation, it reflects 59% across c and 62% along c, a contrast of 3 points.", "Between 0.5 and 5 eV, a small sphere of it in water absorbs with its most prominent peak at 2.36 eV, where its cross-section for each volume is 36 μm² per μm³ and ε is −1.6 + 6.3i. By 5 eV that cross-section has risen further, to 47. The sphere's plasmon needs ε₁ near −3.5 and a small ε₂.", "From 4.71 eV to 4.77 eV, ε₁ is negative for one polarisation and positive for another. But to count as hyperbolic it has to be larger in size than ε₂ in both, and no such range is 0.05 eV wide. Within that stretch it comes nearest at 4.74 eV, where ε is 0.58 + 14i across c and −0.52 + 14i along c.", "The remaining notes are on the crystal's structure and ground state.", "The crystal lies 12 meV per atom above another structure of this formula, one from the Materials Project in space group Fm-3m."]}, "run_times": {"this_property": ["r²SCAN single point with independent-particle optics (4 atoms, 784 k-points, 392-point k-mesh for the optics, 74 bands, k·p interpolation between the k-points): 46 s on 4 vCPUs (AMD EPYC)."]}}